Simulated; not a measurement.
{"formula": "Sr5Si4", "space_group": "C2/m", "property": "relaxed structure and formation energy", "method": {"name": "r²SCAN", "program": "dft", "known_error": "On alloys and other crystals with few anions or none in our tests, it missed measured formation enthalpies by 0.05 eV per atom and volumes by 1.5% on average. Its competing phases and elements may have used any of our builds. Put on one zero, their energies agreed within 0.13 meV per atom in nine of ten, but about one magnetic run in fifty ended in another state."}, "notes": ["A learned potential took the relaxation's first steps, and DFT finished it. No distortion of lower symmetry was looked for, except any that an order of spins or orbitals brings, so the crystal may be unstable against one.", "The hull is built from a list of measured and predicted phases of these elements, in the same method. Most of those were relaxed by a learned potential and then loosely by DFT, which in a few left the potential's cell as it was.", "The states at the Fermi level are averaged over about 0.1 eV.", "A label such as Sr1 counts that element's sites, in the structure's order.", "The formation energy is relative to fcc Sr (ferromagnetic in r²SCAN, unlike the real metal; the moments lower that metal by about 8 meV per Sr atom) and diamond Si."], "structure": {"cell": {"a": 11.3, "b": 4.848, "c": 10.438, "beta": 111.82}, "sites": [["Sr", "2a", 0, 0, 0], ["Sr", "4i", 0.1045, 0, 0.399], ["Sr", "4i", 0.2411, 0, 0.8213], ["Si", "4i", 0.4017, 0, 0.3921], ["Si", "4i", 0.4531, 0, 0.1816]], "relaxed_in": "r²SCAN", "before_relaxation": {"source": "a calculated one from the Alexandria database", "space_group": "C2/m", "cell": {"a": 11.389, "b": 4.837, "c": 10.421, "beta": 111.6}, "sites": [["Sr", "2a", 0, 0, 0], ["Sr", "4i", 0.1058, 0, 0.3983], ["Sr", "4i", 0.2407, 0, 0.8212], ["Si", "4i", 0.4027, 0, 0.393], ["Si", "4i", 0.4544, 0, 0.1823]]}}, "values": {"formation_energy_eV_per_atom": -0.486, "energy_above_hull_meV_per_atom": 33, "cohesive_energy_eV_per_atom": 3.56, "band_gap_eV": 0.0, "states_at_fermi_level_per_eV_per_atom": 0.32, "unenhanced_sommerfeld_coefficient_mJ_per_K2_per_mol_of_atoms": 0.76, "density_g_per_cm3": 3.44, "volume_Å3_per_atom": 29.49, "magnetic_order": "none", "dimensions_of_bonding": 3, "is_polar": false, "nearest_neighbours_Å": {"Si–Si": 2.47, "Sr–Si": 3.24}, "neighbours": {"Sr1": "4 Si at 3.24 Å and 8 Sr (4 at 3.72, 2 at 3.83 and 2 at 3.88 Å)", "Sr2": "7 Si at 3.28 to 3.39 Å and 8 Sr at 3.70 to 4.15 Å", "Sr3": "6 Si at 3.26 to 3.63 Å and 7 Sr at 3.72 to 4.15 Å", "Si1": "2 Si at 2.47 and 2.51 Å (112° apart) and 7 Sr (4 at 3.28, 2 at 3.32 and 1 at 3.39 Å)", "Si2": "1 Si at 2.47 Å and 8 Sr at 3.24 to 3.63 Å"}, "lowest_mixture_of_other_formulas": [{"formula": "SrSi", "space_group": "Cmcm", "share_of_atoms": 0.667, "formation_energy_eV_per_atom": -0.547, "structure_is_from": "the Materials Project"}, {"formula": "Sr2Si", "space_group": "Pnma", "share_of_atoms": 0.333, "formation_energy_eV_per_atom": -0.463, "structure_is_from": "the Materials Project"}], "energy_above_that_mixture_meV_per_atom": 33}, "notes_on_the_results": {"notes": ["Another structure of this formula, one built by analogy with a form of Sr₅Pb₄, in space group Pnma, lies 9 meV per atom above the crystal.", "The relaxed crystal is itself among the listed phases, one from Alexandria.", "No moments survive from a start with parallel spins."]}, "run_times": {"relaxation_and_ground_state": ["The learned potential PET-MAD, first guess at the structure, which DFT may not use (9 atoms): 8 s on 4 vCPUs (Intel Xeon).", "r²SCAN single point, 2 runs (9 atoms): 11 s (128 k-points, light settings) and 27 s (50 k-points, spin-polarised) on 4 vCPUs (AMD EPYC).", "r²SCAN single point, 2 runs (9 atoms): 8 s (320 k-points) and 8 s (128 k-points, spin-polarised, light settings) on 16 vCPUs (AMD EPYC).", "r²SCAN relaxation (9 atoms, 144 k-points, 4 steps): 8 s on 16 vCPUs (AMD EPYC).", "r²SCAN single point with band energies (9 atoms, 192 k-points, bands at 270 k-points): 11 s on 16 vCPUs (AMD EPYC).", "Together these used 12 vCPU-minutes."]}}